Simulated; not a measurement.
{"series": "Ni(PF3)4* → Ni(PF3)3* + PF3* on NiAl(110)", "what_changes": "the layer that covers the face", "about": "These values are gathered from the members' own records, and the series may have further members that aren't given here. A pair of members is compared in the methods that have both. The methods disagree on it if two put it in opposite orders, each by more than any stated margin, and it's otherwise too close to tell if one is within that margin. Signs are counted likewise. A percentage is null where the mean size is within the margin. Agreement between methods doesn't show that they're right.", "quantities": [{"quantity": "the top above the free molecule, in eV", "methods_and_checks": ["Plane-wave PAW DFT. rev-vdW-DF2 made the structures and vibrations, from starts that learned potentials proposed, and r²SCAN+rVV10, optB88-vdW and RPBE are single points on those structures. optB88-vdW is close kin to rev-vdW-DF2, so their agreement shows little. RPBE has no dispersion, so it binds large fragments too weakly, to the slab and to each other. A star marks what is adsorbed. Energies are electronic, with no zero-point energy unless they say so. PET-MAD ran with D3 dispersion. A covered cell keeps its whole layer, and no barrier to getting through that is counted. Against 15 barriers of small molecules on Ru, Rh, Ir and NiAl, derived from measurements (three are those of functionals that match molecular beams, one of them RPBE), the mean absolute error was 0.41 eV (46% of the mean size) in rev-vdW-DF2, 0.50 (55%) in r²SCAN+rVV10, 0.35 (39%) in optB88-vdW and 0.16 (18%) in RPBE. On average rev-vdW-DF2 put the 7 from the gas 0.56 eV (77%) too low, the 5 splittings on the surface 0.29 eV (31%) too low and the 3 recombinations 0.28 eV (22%) too high. In rev-vdW-DF2, 29 differences between them of over 0.2 eV (0.87 on average) were 58% off, and 86% had the right sign. So rev-vdW-DF2 missed our pass mark (0.2 eV and 25%, with differences under 50% off and 85% right in sign). RPBE met it. Trends between faces are barely tested. No measured case had a halogen, a precursor or a large ligand, or was on Mo or a silicide. That check is of clean faces. Among spectators only two values were checked, water's binding among O on Ru and CO's barrier to burning among O on Rh (with 0.44 of a layer, against the measured 0.5), and the mean absolute error was 0.18 eV (20% of the mean size) in rev-vdW-DF2, 0.33 (37%) in r²SCAN+rVV10, 0.18 (21%) in optB88-vdW and 0.27 (30%) in RPBE. These are too few for a pass."], "members": [{"member": "none", "rev-vdW-DF2": 0.84, "r²SCAN+rVV10": 1.01, "optB88-vdW": 0.57, "RPBE": 1.66}, {"member": "CH3CH(CH2)CH3*, 3 in the cell, or 1.8 a nm² (CH3CH(CH2)CH3 is isobutyl, C4H9)", "note": "On the lowest proposed path DFT couldn't converge this step's saddle, so the barrier is only an estimate, which may be too high or too low.", "r²SCAN+rVV10": 0.84, "optB88-vdW": 0.43, "RPBE": 2.63}, {"member": "PF3*, 3 in the cell, or 1.8 a nm²", "rev-vdW-DF2": 0.7, "r²SCAN+rVV10": 0.89, "optB88-vdW": 0.34, "RPBE": 1.46}, {"member": "CH3*, 4 in the cell, or 2.4 a nm²", "rev-vdW-DF2": 0.74, "r²SCAN+rVV10": 0.83, "optB88-vdW": 0.47, "RPBE": 1.81}, {"member": "Al(CH3)*, 8 in the cell, or 4.9 a nm²", "note": "On the lowest proposed path DFT couldn't converge this step's saddle, so the barrier is only an estimate, which may be too high or too low. Its own record lists doubts.", "r²SCAN+rVV10": -0.07, "optB88-vdW": -0.19, "RPBE": 2.24}, {"member": "C2H5*, 8 in the cell, or 4.9 a nm²", "note": "In DFT a rough band between a minimum of the reactants and one of the products showed no saddle above both, so the top is the highest minimum on it.", "rev-vdW-DF2": 0.96, "r²SCAN+rVV10": 1.13, "optB88-vdW": 0.67, "RPBE": 1.8}, {"member": "CH3*, 12 in the cell, or 7.3 a nm²", "rev-vdW-DF2": 0.8, "r²SCAN+rVV10": 0.84, "optB88-vdW": 0.56, "RPBE": 1.72}, {"member": "H*, 18 in the cell, or 11.0 a nm²", "rev-vdW-DF2": 0.78, "r²SCAN+rVV10": 0.97, "optB88-vdW": 0.48, "RPBE": 1.56}, {"member": "Al*, 20 in the cell, or 12.2 a nm²", "rev-vdW-DF2": 0.53, "r²SCAN+rVV10": 0.7, "optB88-vdW": 0.29, "RPBE": 1.81}, {"member": "Ni*, 36 in the cell, or 21.9 a nm²", "note": "On the lowest proposed path DFT couldn't converge this step's saddle, so the barrier is only an estimate, which may be too high or too low. Its own record lists doubts.", "r²SCAN+rVV10": -0.49, "optB88-vdW": -0.39, "RPBE": 1.73}]}]}